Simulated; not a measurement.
{"property": "binding energies and charge levels of a defect pair", "host": "crystalline InGaZnO₄, with Ga and Zn ordered in rows", "formula": "InGaZnO4", "space_group": "P2/m", "defect": "Hf on a site of In next to Zn on a site of Ga", "symbol": "Hf_In–Zn_Ga", "method": "The defects' values and the gaps are calculated by DFT, and not measured. The main ones are the hybrid HSE06's, with PBE0's and r²SCAN's beside them where those were obtained. The program is the DFT code, a plane-wave PAW code, at 420 eV, with one mean-value k-point in each supercell. In every functional the cell is held at r²SCAN's lattice, and the host's sites and the distances between them are r²SCAN's. At each charge r²SCAN relaxed many starts in the small cell (sites, bonds made or broken, spins and random moves), and the best of those in the main cell. HSE06 then relaxed the best few at the charges that might be stable, with further starts where a carrier might settle on one atom. PBE0, whose gap is wider, relaxed HSE06's lowest states again. Charged cells have Kumagai and Oba's correction (Phys. Rev. B 89, 195205), by our own code, with the static permittivity. Band edges are the perfect crystal's in the same functional, a hybrid's from a coarse mesh plus r²SCAN's change to a fine one, and they aren't shifted to the measured gap. As a check of the size, r²SCAN's lowest structures were relaxed again in the large cell. There is no spin–orbit coupling, dispersion term or vibrational energy. Each run's spin is collinear and fixed. Open shells with no net spin were tried only on dangling bonds in a covalent crystal, or where some moments had turned over by themselves. Holes on separate anions were mostly tried only with parallel spins, so their net spin is undecided.", "known_error": "Against 60 measured levels of pairs, most of them in Si and none a deep one in an oxide, this method's HSE06 missed by 0.09 eV on average and by at most 0.42, so close levels or spins may be in the wrong order, and 14 of the 60 came out metastable or at or beyond a band's edge. Against 18 measured binding energies HSE06 missed by 0.21 eV on average and by at most 0.74, nearly always binding too strongly. Other functionals' values weren't checked against measurements. Levels in wide-gap oxides and nitrides are probably less sure, since they move with the share of exact exchange. The large cell moved about 95% of r²SCAN's levels and bindings by 0.09 eV or less, though it tends to move a layered host's further. Searching 61 defects again, with three times the random moves, found a lower state in HSE06 for 5 of them, by 0.2 to 0.5 eV, and at 7 of 183 stable charges.", "definitions": "The two parts are nearest neighbours of their kinds of site, and an interstitial lies beside its partner or on an atom beside it. A binding energy is the separate parts' energy less the pair's, so it's positive where they attract. At a fixed charge the parts share it in the cheapest way that their counted states allow, which may leave a hole (h⁺) or an electron (e⁻) to the crystal. At a given Fermi level each has its own stable charge, and electrons come and go at that level. A neutral defect is the lowest of its neutral state and its charged ones with their carriers given to the crystal, at the band's edge or self-trapped. Each charge has the lowest sites, shape and spin that were found for it, so a level may join states on unlike sites. Levels are thermodynamic. Stable charges, structures and unlabelled values are HSE06's. A level at or just beyond an edge is of a localised state, and may lie inside the real gap, above all where HSE06's is too narrow. Another functional's values are for the same charges, from its own valence band, and may lie outside its own gap. They're left out where no such state was obtained in it, or its lowest isn't counted. A state isn't counted if a carrier has over 30% of its weight spread on the far half of the atoms, so shallow, hydrogen-like levels are missing, and such a donor or acceptor shows as charged across the gap. Nor is one in which the host breaks down at an extreme charge, by joining its anions with more holes than the parts bring or by further atoms leaving their sites, though most that have a milder charge's shape do count, as do most pairs with v_O at +2. Such states weren't searched in full. A state's energy is its cell's less the perfect cell's, with its electrons exchanged at the valence band's top and no reservoir for its atoms. Its nearest atoms are in Å from its middle. An atom's moment is the spin in its share of the cell, which can be a neighbour's dangling bond's. A small v is a vacancy.", "notes_with_values_in_HSE06_unless_they_name_another_method": [], "band_gap_eV": {"HSE06": 2.98, "PBE0": 3.68, "r2SCAN": 1.78}, "binding_energies": {"at_fixed_charge": [{"reaction": "Hf_In(+1) + Zn_Ga(0) → Hf_In–Zn_Ga(+1)", "binding_eV": {"HSE06": 0.12, "PBE0": 0.12, "r2SCAN": 0.06, "r2SCAN_in_the_large_cell": 0.08}}, {"reaction": "Hf_In(+1) + Zn_Ga(-1) → Hf_In–Zn_Ga(0)", "binding_eV": {"HSE06": 0.36, "PBE0": 0.36, "r2SCAN": 0.35, "r2SCAN_in_the_large_cell": 0.35}}], "by_fermi_level_in_HSE06": [{"fermi_level": "the valence band's top", "reaction": "Hf_In(+1) + Zn_Ga(+1) + e⁻ → Hf_In–Zn_Ga(+1)", "binding_eV": {"HSE06": 0.07}}, {"fermi_level": "mid-gap", "reaction": "Hf_In(+1) + Zn_Ga(-1) → Hf_In–Zn_Ga(0)", "binding_eV": {"HSE06": 0.36}}, {"fermi_level": "the conduction band's bottom", "reaction": "Hf_In(+1) + Zn_Ga(-1) → Hf_In–Zn_Ga(0)", "binding_eV": {"HSE06": 0.36}}], "between_neutral_defects_in_HSE06": {"binding_eV": {"HSE06": 2.73}, "with_their_carriers_in_the_crystal": ["Hf_In(+1)"]}}, "stable_charges_in_HSE06": [1, 0], "charge_transition_levels": [{"transition": "(+1/0)", "above_valence_band_eV": {"HSE06": 0.37, "PBE0": 0.76, "r2SCAN": -0.09, "r2SCAN_in_the_large_cell": -0.07}, "below_conduction_band_in_HSE06_eV": 2.61}], "parts_alone": {"Hf_In": {"stable_charges_in_HSE06": [1], "charge_transition_levels": []}, "Zn_Ga": {"stable_charges_in_HSE06": [1, 0, -1], "charge_transition_levels": [{"transition": "(+1/0)", "above_valence_band_eV": {"HSE06": 0.05, "PBE0": 0.43, "r2SCAN": -0.11}, "below_conduction_band_in_HSE06_eV": 2.93}, {"transition": "(0/-1)", "above_valence_band_eV": {"HSE06": 0.61, "PBE0": 1.0, "r2SCAN": 0.21, "r2SCAN_in_the_large_cell": 0.2}, "below_conduction_band_in_HSE06_eV": 2.37}]}}, "states": [{"method": "HSE06", "charge": 2, "stable_for_fermi_levels_eV": null, "net_spin_μB": 2, "structure": "One Hf lies 0.42 Å from a 6-fold site of In, with 7 O at 2.09 to 2.31 Å. One Zn lies 0.32 Å from a 5-fold site of Ga, with 4 O at 1.93 to 2.09 Å. Those two atoms are 3.72 Å apart. Its largest moments, in μB, are 0.80 on O and 0.75 on O.", "energy_eV": {"HSE06": -9659.635}, "of_which_Kumagai_Oba_correction_eV": 0.609}, {"method": "HSE06", "charge": 1, "stable_for_fermi_levels_eV": [0.0, 0.37], "net_spin_μB": 1, "structure": "One Hf lies 0.42 Å from a 6-fold site of In, with 7 O at 2.08 to 2.33 Å. One Zn lies on a 5-fold site of Ga, with 4 O at 1.96 to 1.99 Å. Those two atoms are 3.77 Å apart. Its largest moments, in μB, are 0.82 on O.", "energy_eV": {"HSE06": -9659.791}, "of_which_Kumagai_Oba_correction_eV": 0.19, "nearest_atoms": ["Hf -0.83 -0.48 -1.62", "Zn 0.83 0.48 1.62", "O 0.72 0.42 -0.33", "O -0.77 -0.44 2.32", "O 0.80 2.39 2.17", "O 2.47 -0.51 2.16", "O 0.90 -1.47 -2.24", "O -0.83 1.51 -2.24", "O -2.58 -1.49 -2.29", "O -0.84 -2.23 -0.30", "O -2.36 0.39 -0.30", "O -0.90 -0.52 -3.95", "O 0.78 0.46 4.26"], "next_state_found": {"method": "HSE06", "higher_by_eV": {"HSE06": 0.08}, "net_spin_μB": 1, "structure": "One Hf lies on a 6-fold site of In, with 6 O at 2.09 to 2.13 Å. One Zn lies on a 5-fold site of Ga, with 5 O at 1.97 to 2.52 Å. Those two atoms are 3.55 Å apart. Its largest moments, in μB, are 0.79 on O."}}, {"method": "HSE06", "charge": 0, "stable_for_fermi_levels_eV": [0.37, 2.98], "net_spin_μB": 0, "structure": "One Hf lies 0.44 Å from a 6-fold site of In, with 7 O at 2.07 to 2.35 Å. One Zn lies on a 5-fold site of Ga, with 5 O at 1.99 to 2.16 Å. Those two atoms are 3.28 Å apart.", "energy_eV": {"HSE06": -9659.419}, "of_which_Kumagai_Oba_correction_eV": 0, "nearest_atoms": ["Hf 0.83 0.48 1.33", "Zn -0.83 -0.48 -1.33", "O -0.76 -2.45 -1.59", "O -2.51 0.57 -1.59", "O 0.85 0.49 -0.89", "O -0.89 -0.51 0.75", "O 0.89 2.50 0.79", "O 2.61 -0.48 0.79", "O -0.68 -0.39 -3.48", "O 0.85 -1.29 2.66", "O -0.69 1.39 2.66", "O 2.43 1.40 2.79"], "next_state_found": {"method": "HSE06", "higher_by_eV": {"HSE06": 0.05}, "net_spin_μB": 0, "structure": "One Hf lies on a 6-fold site of In, with 6 O at 2.07 to 2.15 Å. One Zn lies on a 5-fold site of Ga, with 5 O at 1.97 to 2.28 Å. Those two atoms are 3.61 Å apart."}}], "search": {"charges_tried": [-2, -1, 0, 1, 2], "r2SCAN_relaxations_in_the_small_cell": 235, "r2SCAN_relaxations_in_the_main_cell": 24, "HSE06_relaxations": 17}, "host_crystal": {"lattice": "relaxed in r²SCAN", "primitive_cell_Å": ["6.6339 0.0247 0.0277", "-1.6478 2.8541 0.0000", "1.6985 0.9806 8.6079"], "atoms_Å": ["Ga 1.6543 2.8578 0.0470", "In 1.6927 2.8800 5.5759", "Ga 0.0327 1.9216 2.4968", "O 1.6350 2.8467 2.2002", "O 0.0520 1.9327 0.3436", "O 6.6606 1.9428 4.4664", "O 5.0066 0.9878 6.7130", "Zn 1.6929 0.9774 8.5639", "In 5.0097 2.8923 5.5897", "Zn 3.3403 1.9285 2.5878", "O 5.0529 2.9173 2.3209", "O 3.2680 1.8868 0.2505", "O 3.3670 1.9440 4.5695", "O 1.6662 0.9620 6.5822"], "static_permittivity_in_r2SCAN_xx_yy_zz": [9.2, 9.1, 17.2], "supercells": {"small": {"atoms": 84, "nearest_image_Å": 9.9}, "main": {"atoms": 168, "nearest_image_Å": 13.2, "matrix": [[-2, -3, 1], [0, 3, -1], [-1, -3, -1]], "k_point": [0.147, 0.187, -0.292]}, "large": {"atoms": 336, "nearest_image_Å": 17.3}}}, "run_times": ["search of many r²SCAN relaxations, four at a time, in the small cell, 8 runs (84 atoms): 552 to 1,849 s each on 16 vCPUs (AMD EPYC).", "r²SCAN relaxation, in the main cell, 28 runs: 74 to 388 s each on 8 vCPUs (AMD EPYC, Intel Xeon).", "HSE06 band edges, in the primitive cell (14 atoms): 20 s on 32 vCPUs (AMD EPYC).", "r²SCAN band edges, in the primitive cell, 2 runs (14 atoms): 8 to 75 s each on 32 vCPUs (AMD EPYC).", "HSE06 relaxation, in the main cell, 18 runs: 7 to 48 s each on one H100.", "r²SCAN relaxation, in the large cell: 64 s on 32 vCPUs (AMD EPYC).", "r²SCAN relaxation, in the large cell, 3 runs: 7 to 12 s each on one H100.", "PBE0 relaxation, in the main cell, 4 runs: 7 to 17 s each on one H100.", "PBE0 band edges, in the primitive cell (14 atoms): 19 s on 32 vCPUs (AMD EPYC)."]}